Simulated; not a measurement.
{"molecule": "Ir(NMe2)", "what": "How (dimethylamido)iridium ionises, takes up an electron and breaks into ions, in the gas", "formula": "C2H6IrN", "ligands": {"NMe2": "dimethylamido"}, "about": "Each species is calculated as one molecule in vacuum, in its lowest form found. Molecules are chosen to fill series, and some have never been made.", "series": ["The ions of M(NMe2), in the gas", "The ions of IrX, in the gas", "The ions of Ir(NMe2)ₙ, in the gas", "Ions by the loss of NMe2 from M(NMe2), in the gas", "Ions by the loss of X from IrX, in the gas", "Ions by the loss of NMe2 from Ir(NMe2)ₙ, in the gas"], "method": {"program": "PySCF 2.15.1, with density fitting. Our own code converges most of its orbitals, by direct minimisation, moves the atoms, and does some of its sums in a faster order.", "structures": "Relaxed in ωB97X-D3(BJ) and def2-TZVP (def2-SVP on C and H past 12 atoms), with core potentials beyond Kr, and with diffuse s and p functions for an anion. Differences of its forces gave the harmonic vibrations. Hirshfeld's charges and spins rest on spherical, spin-restricted Hartree–Fock atoms in their ground configurations, with fractional fillings.", "search": "A neutral's shapes, conformers and spins were searched with the learned potential OrbMol-v2, and then with DFT. Each ion was relaxed in its likely spins, first in def2-SVP, from the neutral's structure, from forms that the potential proposed and, with up to 8 atoms, from stretched and bent ones. NMe2⁺ also started with a hydrogen moved on to the radical's N, O or S. An ion is given in the lowest form that any start reached, even if its bonds changed. Other isomers weren't searched for, and may lie lower.", "energies": "Differences of single points on those structures, with all electrons and scalar relativity (X2C), in x2c-TZVPPall with diffuse s, p and d functions (on H, x2c-TZVPall with a diffuse s). Each electronic state is the lowest found in ωB97X-D3(BJ), and the other methods start from it. Open shells are unrestricted, and so is a singlet where that was found to lower it. The main method is ωB97M-V, whose VV10 term is added after convergence, and B2GP-PLYP is a double hybrid. Each species has the spin that is lowest in ωB97M-V, unless all three other functionals put another lower. PBE0, and r²SCAN more so, tend to spread a hole or an extra electron too widely, which makes such ions too stable. An anion counts only if it holds its electron, in ωB97M-V and at its own structure, since the energy of one that doesn't depends on the basis.", "CCSD(T)": "On BHandHLYP's determinant of the same state, in x2c-QZVPPall with diffuse s to f functions (on H, x2c-TZVPPall with diffuse s and p). The empty orbitals are cut to the natural ones with fillings over about 10⁻⁴, and MP2 adds the rest. The valence is correlated, with the outer core of groups 1 to 12 and the filled d shell of groups 13 and 14. It isn't extrapolated to a complete basis.", "shared_terms": "Every method's value includes the same spin–orbit shift, from two-component X2C with Boettger's screening, in a split-valence basis, with 30% exact and 70% non-collinear Slater exchange, whose spin part is scaled where a transition metal's spin would otherwise change. In tests that scaling itself lowered a state by up to 0.14 eV (2% of an ionisation energy), and which states had it isn't recorded. The shift can also miss much of a degenerate level's lowering, which matters most in small radicals of heavy metals. Adiabatic values and thresholds are for 0 K, with the same unscaled zero-point energies. Vertical ones have none. An affinity is positive where the anion lies below the neutral.", "neutrals_whose_search_was_refined_in_PBE0-D3(BJ)_in_dft": ["NMe2"]}, "checks_against_measurements": ["On 24 measured vertical ionisation energies of transition metals' compounds (d⁰ and d¹⁰ halides and oxides, metallocenes and two carbonyls), ωB97M-V is off by a mean of 0.22 eV (2.3%), which passes the limit of 5% that was set beforehand, as do its trends. It had no case like this one, so this counts as unchecked.", "On 23 measured adiabatic ionisation energies of transition metals' compounds (small oxides, carbonyls, Cp compounds and three monofluorides), ωB97M-V is off by a mean of 0.22 eV (2.9%), which passes the limit of 5% that was set beforehand, as do its trends. It had no case like this one, so this counts as unchecked.", "On 36 measured adiabatic electron affinities of transition metals' compounds (mostly oxides and carbonyls, with only two halides), ωB97M-V is off by a mean of 0.20 eV (9.8%), which passes the limit of 12% that was set beforehand, as do its trends. It had no case like this one, so this counts as unchecked.", "On 14 measured vertical detachment energies (two thirds of them of metal halides' closed-shell anions), ωB97M-V is off by a mean of 0.13 eV (2.7%), but that is too few to judge. It gave no value for 1 more. Its mean signed error is -2.0%, and its largest is 0.22 eV. Its differences between related molecules are 17% off, and 5 of the 5 that are clearly not zero have the right sign. The other methods' mean errors are PBE0-D3(BJ) 11.1% on 14, r²SCAN-D4 15.0% on 14, B2GP-PLYP-D3(BJ) 5.4% on 14, CCSD(T) 1.2% on 14.", "On 16 measured thresholds of dissociative ionisation (of halomethanes, three hydrides and three carbonyls), ωB97M-V is off by a mean of 0.25 eV (2.1%), which passes the limit of 3% that was set beforehand, as do its trends. It had no case like this one, so this counts as unchecked.", "Vertical affinities and the other thresholds have no check of their own."], "check_of_the_search": "120 of these molecules, of up to 25 atoms, were drawn at random and calculated again from other starts, with twice the search. Of 63 main-group ones, 59 kept their ionisation energies and adiabatic affinity within 0.05 eV (about 0.5% of an ionisation energy), and in 1 a value changed by over 0.2 eV or only one search found the ion. Of 57 with a transition metal, 54 kept their ionisation energies and adiabatic affinity within 0.05 eV (about 0.5% of an ionisation energy), and in none a value changed by over 0.2 eV or only one search found the ion.", "check_in_a_second_code": "Psi4 1.11 repeated ωB97M-V's single points for 56 small molecules drawn at random, from its own first guess and with no search for the electronic state. Of 99 adiabatic ionisation energies and affinities, 88 agree within 0.02 eV (about 0.2% of an ionisation energy, or 1% of an affinity), and 9 differ by over 0.1 eV. In 8 of those Psi4's total energies are the higher, as they would be if it stopped in a higher state. The median difference is 0.3 meV. ", "doubts": ["Some of these results are doubtful; see the notes after them."], "ionisation": {"vertical_ionisation_energy": {"eV": {"ωB97M-V": 7.39, "PBE0-D3(BJ)": 7.3, "r²SCAN-D4": 7.39, "B2GP-PLYP-D3(BJ)": 7.51, "CCSD(T)": 7.54}, "agreement": "They agree on its sign, and span 0.24 eV (3% of ωB97M-V's).", "of_which_eV": {"spin–orbit": 0.01}}, "adiabatic_ionisation_energy": {"eV": {"ωB97M-V": 7.28, "PBE0-D3(BJ)": 7.24, "r²SCAN-D4": 7.22, "B2GP-PLYP-D3(BJ)": 7.16, "CCSD(T)": 7.19}, "agreement": "They agree on its sign, and span 0.12 eV (2% of ωB97M-V's).", "of_which_eV": {"zero-point": 0.01, "spin–orbit": -0.01}}, "the_ion's_relaxation_from_the_neutral's_structure_in_ωB97M-V_eV": -0.11, "the_orbital_that_is_emptied_in_ωB97M-V": {"percent_on": {"Ir 6s": 59, "Ir 5d": 37}, "rms_radius_Å": 1.6, "without_that_electron_it_is_a": "quartet"}}, "attachment": {"vertical_electron_affinity": {"eV": {"ωB97M-V": 0.64, "PBE0-D3(BJ)": 0.73, "r²SCAN-D4": 0.79, "B2GP-PLYP-D3(BJ)": 0.62, "CCSD(T)": 0.9}, "agreement": "They agree on its sign, and span 0.28 eV (44% of ωB97M-V's).", "of_which_eV": {"spin–orbit": -0.14}}, "adiabatic_electron_affinity": {"eV": {"ωB97M-V": 0.82, "PBE0-D3(BJ)": 0.84, "r²SCAN-D4": 0.89, "B2GP-PLYP-D3(BJ)": 0.75, "CCSD(T)": 1.03}, "agreement": "They agree on its sign, and span 0.28 eV (34% of ωB97M-V's).", "of_which_eV": {"zero-point": 0.04, "spin–orbit": -0.03}}, "anion's_vertical_detachment_energy": {"eV": {"ωB97M-V": 1.0, "PBE0-D3(BJ)": 1.02, "r²SCAN-D4": 1.04, "B2GP-PLYP-D3(BJ)": 0.97, "CCSD(T)": 1.17}, "agreement": "They agree on its sign, and span 0.20 eV (20% of ωB97M-V's).", "of_which_eV": {"spin–orbit": -0.05}}, "the_ion's_relaxation_from_the_neutral's_structure_in_ωB97M-V_eV": -0.04, "the_extra_electron's_orbital_in_the_relaxed_anion_in_ωB97M-V": {"percent_on": {"Ir 5d": 71, "Ir 6s": 11, "N 2p": 9, "beyond the free atoms' filled and partly filled shells": 4}, "rms_radius_Å": 1.6, "without_that_electron_it_is_a": "triplet"}}, "breaking": {"a_threshold_is": "The least energy that an electron has to bring, for two parts at rest in their lowest forms. An ion can appear later than that, since no barrier or rate of breaking is calculated, and attachment happens only at the molecule's resonances, which aren't calculated either. A negative threshold means that the step gives out energy. To break a bond into neutrals or an ion pair, an electron usually has to excite the molecule first, which can take several eV more than the energy given. Only the breaks that are listed were calculated, and another, such as one within a ligand or the loss of H2 or HX, may need less.", "breaks": [{"parts": [{"species": "Ir", "name": "iridium atom", "spins": {"Ir": "quartet", "Ir⁺": "quintet", "Ir⁻": "triplet"}, "in_ωB97M-V_eV": {"adiabatic ionisation energy": 8.86, "adiabatic electron affinity": 1.39}}, {"species": "NMe2", "name": "dimethylaminyl radical", "spins": {"NMe2": "doublet", "NMe2⁺": "singlet", "NMe2⁻": "singlet"}, "in_ωB97M-V_eV": {"adiabatic ionisation energy, to NMe2⁺ (rearranged)": 5.76, "adiabatic electron affinity": 0.47}, "notes": ["NMe2⁺ has 1 stretched or broken C–H bond (1.97 Å) and 1 new N–H contact at a bonding distance (1.02 Å).", "In the search's def2-SVP, the lowest form with the neutral's bonds is a triplet 3.2 eV higher, which may not be a minimum."]}], "thresholds": [{"bond dissociation energy at 0 K": "Ir(NMe2) → Ir + NMe2", "eV": {"ωB97M-V": 2.74, "PBE0-D3(BJ)": 2.72, "r²SCAN-D4": 2.93, "B2GP-PLYP-D3(BJ)": 2.94, "CCSD(T)": 2.89}, "agreement": "They agree on its sign, and span 0.22 eV (8% of ωB97M-V's).", "of_which_eV": {"zero-point": -0.11, "spin–orbit": -0.15}}, {"dissociative ionisation": "e⁻ + Ir(NMe2) → Ir⁺ + NMe2 + 2 e⁻", "eV": {"ωB97M-V": 11.6, "PBE0-D3(BJ)": 11.58, "r²SCAN-D4": 11.78, "B2GP-PLYP-D3(BJ)": 11.75, "CCSD(T)": 11.56}, "agreement": "They agree on its sign, and span 0.22 eV (2% of ωB97M-V's).", "of_which_eV": {"zero-point": -0.11, "spin–orbit": -0.09}, "dissociation_energy_of_Ir(NMe2)⁺_into_these_in_ωB97M-V_eV": 4.32}, {"dissociative ionisation": "e⁻ + Ir(NMe2) → Ir + NMe2⁺ (rearranged) + 2 e⁻", "eV": {"ωB97M-V": 8.49, "PBE0-D3(BJ)": 8.61, "r²SCAN-D4": 8.93, "B2GP-PLYP-D3(BJ)": 8.67, "CCSD(T)": 8.62}, "agreement": "They agree on its sign, and span 0.44 eV (5% of ωB97M-V's).", "of_which_eV": {"zero-point": 0.04, "spin–orbit": -0.15}, "dissociation_energy_of_Ir(NMe2)⁺_into_these_in_ωB97M-V_eV": 1.21}, {"dissociative attachment": "e⁻ + Ir(NMe2) → Ir⁻ + NMe2", "eV": {"ωB97M-V": 1.34, "PBE0-D3(BJ)": 1.31, "r²SCAN-D4": 1.34, "B2GP-PLYP-D3(BJ)": 1.44, "CCSD(T)": 1.23}, "agreement": "They agree on its sign, and span 0.21 eV (16% of ωB97M-V's).", "of_which_eV": {"zero-point": -0.11, "spin–orbit": 0.08}, "dissociation_energy_of_Ir(NMe2)⁻_into_these_in_ωB97M-V_eV": 2.17}, {"dissociative attachment": "e⁻ + Ir(NMe2) → Ir + NMe2⁻", "eV": {"ωB97M-V": 2.27, "PBE0-D3(BJ)": 2.32, "r²SCAN-D4": 2.53, "B2GP-PLYP-D3(BJ)": 2.48, "CCSD(T)": 2.38}, "agreement": "They agree on its sign, and span 0.26 eV (11% of ωB97M-V's).", "of_which_eV": {"zero-point": -0.18, "spin–orbit": -0.15}, "dissociation_energy_of_Ir(NMe2)⁻_into_these_in_ωB97M-V_eV": 3.09}, {"ion pair": "e⁻ + Ir(NMe2) → Ir⁻ + NMe2⁺ (rearranged) + e⁻", "eV": {"ωB97M-V": 7.1, "PBE0-D3(BJ)": 7.2, "r²SCAN-D4": 7.34, "B2GP-PLYP-D3(BJ)": 7.17, "CCSD(T)": 6.97}, "agreement": "They agree on its sign, and span 0.37 eV (5% of ωB97M-V's).", "of_which_eV": {"zero-point": 0.04, "spin–orbit": 0.08}}]}], "notes": ["In ωB97M-V the lowest dissociative ionisation here is e⁻ + Ir(NMe2) → Ir + NMe2⁺ (rearranged) + 2 e⁻, at 8.49 eV. It's the lowest in the other methods too.", "Of the thresholds given, the lowest whose ion keeps its own bonds is e⁻ + Ir(NMe2) → Ir⁺ + NMe2 + 2 e⁻, at 11.60 eV.", "In ωB97M-V the lowest dissociative attachment here is e⁻ + Ir(NMe2) → Ir⁻ + NMe2, at 1.34 eV. It's the lowest in the other methods too."]}, "structures": [{"species": "Ir(NMe2)", "spin": "triplet", "⟨S²⟩_in_ωB97M-V": 2.01, "spins_relaxed": ["singlet", "triplet", "quintet"], "electronic_energies_of_other_low_spins_over_this_one_eV": {"singlet": {"ωB97M-V": 0.25, "PBE0-D3(BJ)": 0.21, "r²SCAN-D4": 0.18, "B2GP-PLYP-D3(BJ)": 0.24, "note": "This is a mixture of spins (⟨S²⟩ is 1.01 in ωB97M-V), so the pure singlet's gap may differ much. It's probably about twice as large."}}, "starts_relaxed": {"by the learned potential": 54, "by DFT": 3}, "in_ωB97X-D3(BJ)": {"parts": [{"part": "Ir", "count": 1, "Hirshfeld_charge_e": 0.0, "Hirshfeld_spin": 1.65}, {"part": "NMe2", "count": 1, "distances_Å": {"Ir–N": 1.849}, "Hirshfeld_charge_e": 0.0, "Hirshfeld_spin": 0.35}], "zero_point_energy_eV": 2.225, "atoms_Å": "Ir 0.000 0.000 0.000; C 1.702 2.322 -0.393; N 0.889 1.283 -0.993; C 0.809 1.358 -2.437; H 1.296 3.314 -0.631; H 1.727 2.206 0.689; H 2.730 2.272 -0.776; H 0.192 0.549 -2.825; H 1.810 1.279 -2.881; H 0.370 2.315 -2.750"}}, {"species": "Ir(NMe2)⁺", "spin": "doublet", "⟨S²⟩_in_ωB97M-V": 0.76, "spins_relaxed": ["doublet", "quartet", "sextet"], "electronic_energies_of_other_low_spins_over_this_one_eV": {"quartet": {"ωB97M-V": 0.09, "PBE0-D3(BJ)": 0.04, "r²SCAN-D4": 0.15, "B2GP-PLYP-D3(BJ)": 0.35}}, "starts_relaxed": {"by the learned potential": 24, "by DFT": 5}, "in_ωB97X-D3(BJ)": {"parts": [{"part": "Ir", "count": 1, "Hirshfeld_charge_e": 0.51, "Hirshfeld_spin": 1.04}, {"part": "NMe2", "count": 1, "distances_Å": {"Ir–N": 1.768}, "Hirshfeld_charge_e": 0.49, "Hirshfeld_spin": -0.05}], "zero_point_energy_eV": 2.235, "atoms_Å": "Ir 0.000 0.000 0.000; C -0.732 2.459 -1.199; N -1.084 1.075 -0.891; C -2.392 0.640 -1.374; H 0.255 2.695 -0.805; H -0.742 2.587 -2.285; H -1.482 3.116 -0.752; H -3.158 1.281 -0.928; H -2.569 -0.399 -1.102; H -2.417 0.752 -2.461"}}, {"species": "Ir(NMe2)⁻", "spin": "doublet", "⟨S²⟩_in_ωB97M-V": 0.78, "spins_relaxed": ["doublet", "quartet"], "electronic_energies_of_other_low_spins_over_this_one_eV": {"quartet": {"ωB97M-V": 0.18, "PBE0-D3(BJ)": 0.2, "r²SCAN-D4": 0.21, "B2GP-PLYP-D3(BJ)": 0.19}}, "starts_relaxed": {"by the learned potential": 20, "by DFT": 4}, "in_ωB97X-D3(BJ)": {"parts": [{"part": "Ir", "count": 1, "Hirshfeld_charge_e": -0.57, "Hirshfeld_spin": 0.96}, {"part": "NMe2", "count": 1, "distances_Å": {"Ir–N": 1.941}, "Hirshfeld_charge_e": -0.43, "Hirshfeld_spin": 0.03}], "zero_point_energy_eV": 2.185, "atoms_Å": "Ir 0.000 0.000 0.000; C 2.112 1.916 -0.393; N 1.482 0.765 -0.993; C 1.248 0.990 -2.399; H 1.521 2.848 -0.499; H 2.261 1.740 0.676; H 3.098 2.104 -0.857; H 0.750 0.119 -2.833; H 2.205 1.146 -2.931; H 0.614 1.876 -2.604"}}], "notes_on_the_results": {"doubts": ["CCSD(T) is unsure, since its triples move it by 0.61 eV for e⁻ + Ir(NMe2) → Ir⁺ + NMe2 + 2 e⁻.", "The quartet of Ir(NMe2)⁺ lies too close to its doublet to be sure of its spin.", "In the reference determinant of CCSD(T), Ir(NMe2)⁺ is a mixture of spins (⟨S²⟩ is 0.97, against 0.75 for a pure doublet), which makes CCSD(T) less sure.", "In the reference determinant of B2GP-PLYP-D3(BJ), Ir(NMe2)⁻ is a mixture of spins (⟨S²⟩ is 1.08, against 0.75 for a pure doublet), which makes B2GP-PLYP-D3(BJ) less sure.", "The methods disagree on the spin of Ir⁺: the triplet is lower in ωB97M-V, by up to 0.13 eV. The relaxed Ir⁺ is taken as the quintet in every method.", "In the reference determinant of CCSD(T), Ir(NMe2)⁻ at the neutral's structure is a mixture of spins (⟨S²⟩ is 0.91, against 0.75 for a pure doublet), which makes CCSD(T) and B2GP-PLYP-D3(BJ) less sure."]}, "run_times": ["search over shapes, conformers and spins, with the learned potential OrbMol-v2 (10 atoms): 29 s on 4 vCPUs (AMD EPYC).", "ωB97X-D3(BJ) relaxations of a neutral species, with its vibrations, and its single points in four functionals and with spin–orbit coupling, and its ions at that structure, its Hartree–Fock orbitals and its dipole in small fields, in PySCF, 3 runs (1 to 10 atoms): 168 to 2,336 s each on 4 vCPUs (AMD EPYC).", "CCSD(T) in a quadruple-zeta basis, in PySCF, 6 runs (10 atoms): 663 to 1,048 s each on 16 vCPUs (AMD EPYC).", "search over the ions' shapes, conformers and spins, with the learned potential OrbMol-v2, 2 runs (9 to 10 atoms): 26 to 78 s each on 4 vCPUs (AMD EPYC).", "ωB97X-D3(BJ) relaxations of a cation, with its vibrations, and its single points in four functionals and with spin–orbit coupling, in PySCF, 3 runs (1 to 10 atoms): 110 to 1,179 s each on 4 vCPUs (AMD EPYC, Intel Xeon).", "ωB97X-D3(BJ) relaxations of an anion, with its vibrations, and its single points in four functionals and with spin–orbit coupling, in PySCF, 3 runs (1 to 10 atoms): 156 to 1,835 s each on 4 vCPUs (AMD EPYC, Intel Xeon).", "CCSD(T) in a quadruple-zeta basis, in PySCF, 6 runs (1 to 9 atoms): 47 to 250 s each on 4 vCPUs (AMD EPYC, Intel Xeon)."]}